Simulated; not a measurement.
{"series": "B in place of Ga at the dislocations of GaSb", "what_changes": "the dislocation", "about": "These values are gathered from the members' own records, and the series may have further members that aren't given here. A pair of members is compared in the methods that have both. The methods disagree on it if two put it in opposite orders, each by more than any stated margin, and it's otherwise too close to tell if one is within that margin. Signs are counted likewise. A percentage is null where the mean size is within the margin. Agreement between methods doesn't show that they're right.", "quantities": [{"quantity": "the binding energy at the best place found, with the Fermi level at mid-gap unless a note says otherwise, in eV (positive for attraction)", "methods_and_checks": ["Plane-wave PAW DFT, on periodic arrays of dislocations 1 to 4 nm apart. r²SCAN relaxed the structures, and the other methods are single points. This kind of calculation missed its small check against measurements. In Si, r²SCAN binds neutral O 44% and neutral B 90% more strongly than measured, and neutral Au 53% more weakly, though measurements average over sites. A weaker check of sites, mostly against images of nitride alloys, passed with 9 of 10: in eight cases in GaN, AlN and diamond (four from one experiment) r²SCAN puts the solute on the observed side of the core, as its size alone would, and in GaN it picks the dislocation that gathers more Al, but not the one that gathers more Mg. Binding energies in other hosts, and the charge levels, are unchecked."], "members": [{"member": "90° Shockley partial (Ga core; double period)", "note": "Its record lists doubts.", "r²SCAN": 0.44, "HSE06": 0.46, "dielectric-dependent r²SCAN hybrid": 0.45}, {"member": "90° Shockley partial (Sb core; double period)", "note": "In r²SCAN the clean cell would itself take up charge at that Fermi level, so the neutral line isn't the true reference there. Its record lists other doubts.", "r²SCAN": 0.34, "HSE06": 0.37, "dielectric-dependent r²SCAN hybrid": 0.35}, {"member": "30° Shockley partial (Ga core)", "note": "Its record lists doubts.", "r²SCAN": 0.34, "HSE06": 0.36, "dielectric-dependent r²SCAN hybrid": 0.35}, {"member": "30° Shockley partial (Sb core)", "note": "Its record lists doubts.", "r²SCAN": 0.25, "HSE06": 0.27, "dielectric-dependent r²SCAN hybrid": 0.26}], "agreement": {"margin": 0.03, "all methods": {"on_each_member's_sign": {"agree": 4, "disagree": 0}, "on_each_pair's_order": {"agree": 5, "disagree": 0, "too_close_to_tell": 1}}, "HSE06 against r²SCAN": {"on_each_member's_sign": {"agree": 4, "disagree": 0}, "on_each_pair's_order": {"agree": 5, "disagree": 0, "too_close_to_tell": 1}, "mean_difference": 0.0225, "mean_absolute_difference_as_percent_of_the_mean_size": 6.6, "mean_absolute_difference_in_changes_between_members_as_percent_of_their_mean_size": 5.3}, "dielectric-dependent r²SCAN hybrid against r²SCAN": {"on_each_member's_sign": {"agree": 4, "disagree": 0}, "on_each_pair's_order": {"agree": 5, "disagree": 0, "too_close_to_tell": 1}, "mean_difference": 0.01, "mean_absolute_difference_as_percent_of_the_mean_size": 2.9, "mean_absolute_difference_in_changes_between_members_as_percent_of_their_mean_size": 0.0}}}]}